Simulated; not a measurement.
{"formula": "Be2MnF6", "space_group": "C2/c", "property": "refractive index and optical absorption", "method": {"name": "r²SCAN+U by independent particles, moved to HSE06's gap, without excitons, local fields, phonons or spin–orbit coupling", "program": "dft", "known_error": "We have no test on magnets, and in our tests on 54 other crystals with direct gaps over 1.2 eV, it missed the refractive index measured below the gap by 3% on average."}, "notes": ["In a magnet one shift for all transitions is crude, and those within an ion's own shell, which colour many such crystals, are missing.", "The onsets share the error of HSE06's gap. We have no test on such salts of divalent manganese, and in our tests on ten ionic halides without moments, to which it gave 4 to 6 eV, HSE06 was 1.1 to 2.6 eV narrower than the measured band gap.", "The remaining notes are on the crystal's structure and ground state.", "In our tests on five chlorides and bromides, the gap in r²SCAN with a U was up to 1.5 eV too narrow. We have tested no fluoride, whose gap may be several eV too narrow.", "r²SCAN+U can choose the wrong magnetic order, or give one to a crystal that really has none."], "caution": "The crystal's structure or ground state is in some doubt; see the notes after the results.", "structure": {"cell": {"a": 9.709, "b": 9.009, "c": 5.148, "beta": 108.54}, "sites": [["Be", "8f", 0.2021, 0.0791, 0.2297], ["Mn", "4e", 0, 0.3782, 0.25], ["F", "8f", 0.1263, 0.4338, 0.6612], ["F", "8f", 0.1474, 0.0072, 0.4554], ["F", "8f", 0.1535, 0.2404, 0.1927]], "relaxed_in": "r²SCAN+U (U = 1.7 eV on Mn)", "starting_structure": "a calculated one from the Alexandria database"}, "values": {"refractive_index_at_long_wavelengths": 1.38, "electronic_permittivity": 1.9, "refractive_index_at_589_nm": 1.38, "birefringence_at_long_wavelengths": 0.006, "birefringence_at_589_nm": 0.006, "abbe_number": 110, "onset_of_direct_absorption_at_1_per_μm_eV": 8.2, "onset_above_band_gap_eV": 2.04, "onset_of_direct_absorption_at_10_per_μm_eV": 9.84, "direct_absorption_at_589_nm_per_μm": 0, "efficiency_of_an_ideal_solar_cell_0.5_μm_thick_by_direct_absorption_percent": 0.0}, "ground_state": {"method": "r²SCAN+U", "program": "dft", "energy_above_hull_meV_per_atom": 18, "magnetic_order": "ferromagnetic", "kind_of_order_is_decided_in_this_method": false}, "notes_on_the_results": {"notes": ["Every transition is moved up by 1.24 eV, which makes the least direct gap 6.39 eV, as in HSE06. The band gap in HSE06 is 6.17 eV, and without phonons nothing is absorbed between the two.", "The transition across r²SCAN+U's least direct gap, at Γ, is forbidden or nearly so: its Kane energy 2|p|²/m is under 0.01 eV. No transition at that point up to 3.0 eV higher has a mean Kane energy of 1 eV.", "Direct absorption that is under 1 per μm, but can still matter in a thick piece, begins at the least direct gap of 6.39 eV.", "Some polarisation reaches 1 per μm at 7.64 eV, and at 8.40 eV all of them do, a spread of 0.76 eV. The first polarisation lies at 52° from c and the last along b, 90° apart.", "Up to 13 eV, the mean ε₂, smoothed by 0.1 eV, has a peak of 1.1 at 11.8 eV.", "The remaining notes are on the crystal's structure and ground state.", "The magnetic order is undecided, since the lowest states are too close to rank with confidence.", "The gap depends on the order: in r²SCAN+U and on the same k-points, another state, with opposed spins and no net moment, has a gap that is 0.35 eV wider."]}, "run_times": {"this_property": ["HSE06 single point with band energies (18 atoms, 24 k-points, bands at 3 k-points, spin-polarised): 33 s on 16 vCPUs (Intel Xeon).", "r²SCAN+U single point with independent-particle optics (18 atoms, 192 k-points, 125 bands, k·p interpolation between the k-points, spin-polarised): 49 s on 16 vCPUs (Intel Xeon).", "r²SCAN+U single point with independent-particle optics (18 atoms, 192 k-points, 1 k-point for the optics, 42 empty bands, spin-polarised): 52 s on 16 vCPUs (Intel Xeon).", "Together these used 36 vCPU-minutes."]}}